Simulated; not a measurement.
{"formula": "C10H18N4O3", "space_group": "Cmcm", "property": "relaxed structure and formation energy", "method": {"name": "r²SCAN+rVV10", "program": "dft", "known_error": "On molecular and organic crystals with hydrogen in our tests, none with a Hubbard U, it put 14 formation energies 0.1 eV per atom below their measured enthalpies, and made volumes 5% too small, on average. Its competing phases and elements may have used any of our builds. Put on one zero, their energies agreed within 0.13 meV per atom in nine of ten, but about one magnetic run in fifty ended in another state."}, "notes": ["The hull is built from a list of measured and predicted phases of these elements, in the same method. Most of those were relaxed by a learned potential and then loosely by DFT, which in a few left the potential's cell as it was.", "The formation energy leaves out zero-point energy, which matters with so much hydrogen.", "The cohesive energy is relative to free atoms, and not to free molecules.", "An organic compound can lie far above the hull and still keep, since its bonds change only over high barriers.", "The groups are judged by their atoms' distances, and leave out bonds to metals.", "A label such as C1 counts that element's sites, in the structure's order.", "The formation energy is relative to graphite, H₂ molecules, O₂ molecules and N₂ molecules.", "Our list of phases has no other structure of this formula, so none was compared.", "In a crystal of molecules, the gap in r²SCAN+rVV10 was typically 35 to 45% narrower than by G₀W₀ in our tests."], "structure": {"cell": {"a": 9.68, "b": 6.409, "c": 18.107}, "sites": [["C", "8f", 0, 0.0213, 0.0383], ["C", "16h", 0.1312, 0.0411, 0.0743], ["C", "16h", 0.1528, 0.0835, 0.1544], ["H", "8f", 0, 0.3875, 0.7055], ["H", "16h", 0.0831, 0.4651, 0.5789], ["H", "16h", 0.1049, 0.2308, 0.1703], ["H", "16h", 0.1085, 0.0404, 0.6883], ["H", "16h", 0.263, 0.0933, 0.1655], ["O", "4c", 0, 0.6984, 0.25], ["O", "8f", 0, 0.4613, 0.6102], ["N", "16h", 0.2465, 0.0202, 0.0363]], "relaxed_in": "r²SCAN+rVV10", "before_relaxation": {"source": "a measured one from the Crystallography Open Database", "space_group": "Cmcm", "cell": {"a": 9.88, "b": 6.654, "c": 18.391}, "sites": [["C", "8f", 0, 0.0184, 0.0377], ["C", "16h", 0.1294, 0.0352, 0.0734], ["C", "16h", 0.1504, 0.0722, 0.1529], ["H", "8f", 0, 0.398, 0.7108], ["H", "16h", 0.0728, 0.472, 0.5813], ["H", "16h", 0.1099, 0.196, 0.1683], ["H", "16h", 0.1126, 0.037, 0.6828], ["H", "16h", 0.2473, 0.081, 0.1626], ["O", "4c", 0, 0.6828, 0.25], ["O", "8f", 0, 0.4689, 0.6087], ["N", "16h", 0.2425, 0.0176, 0.0364]]}}, "values": {"formation_energy_eV_per_atom": -0.266, "energy_above_hull_meV_per_atom": 180, "cohesive_energy_eV_per_atom": 4.46, "band_gap_eV": 2.71, "gap_is_direct": false, "least_direct_gap_eV": 2.75, "density_g_per_cm3": 1.43, "volume_Å3_per_atom": 8.02, "magnetic_order": "none", "covalent_groups_of_non_metals_per_formula_unit": {"C10H12N4": 1, "H2O": 3}, "dimensions_of_bonding": 0, "is_polar": false, "nearest_neighbours_Å": {"H–O": 0.98, "C–H": 1.09, "C–N": 1.32, "C–C": 1.41}, "neighbours": {"C1": "3 C (1 at 1.41 and 2 at 1.43 Å)", "C2": "1 N at 1.32 Å and 2 C at 1.43 and 1.49 Å", "C3": "3 H at 1.09 Å and 1 C at 1.49 Å", "H1": "1 O at 0.98 Å, facing 1 O at 1.79 Å (O–H···O 161°)", "H2": "1 O at 0.98 Å, facing 1 N at 1.82 Å (O–H···N 170°)", "H3, H4 and H5": "1 C at 1.09 Å", "O1 and O2": "2 H at 0.98 Å (110 to 111° apart)", "N": "1 C at 1.32 Å and 1 N at 1.34 Å (C–N–N 122°)"}, "lowest_mixture_of_other_formulas": [{"formula": "NH3·H2O", "space_group": "Pbca", "share_of_atoms": 0.6, "formation_energy_eV_per_atom": -0.675}, {"formula": "C", "share_of_atoms": 0.286}, {"formula": "NH3", "space_group": "P2_13", "share_of_atoms": 0.114, "formation_energy_eV_per_atom": -0.365, "structure_is_from": "the Materials Project"}], "energy_above_that_mixture_meV_per_atom": 180}, "measured": ["Measured at 213 K: a = 9.880 Å, b = 6.654 Å and c = 18.391 Å (Zhylenko et al., Acta Crystallographica C, 2008; COD 2016533). The relaxed volume is 7.1% smaller. In the measured cell, the relaxed fractional coordinates put every atom but H within 0.11 Å of its measured place, and every H within 0.24 Å. A measured place of H is often rough, above all where it was found with X-rays, which hardly see H and put it too near the atom that it is bonded to."], "notes_on_the_results": {"notes": ["DFT reaches this structure both by itself and after a learned potential has taken the relaxation's first steps. No distortion of lower symmetry was looked for, except any that an order of spins or orbitals brings, so the crystal may be unstable against one.", "Its volume ends 7% smaller than in the measured structure from which it began. The calculation leaves out thermal and zero-point expansion.", "The strongest bonds, judged by their lengths, form separate C₁₀H₁₂N₄ and H₂O groups, and the shortest contact between those is H–O at 1.79 Å. That joins two of one kind of part, and not parts of different kinds. Between atoms other than H it is O–O at 2.73 Å.", "No moments survive from a start with parallel spins.", "The band gap is indirect, from a point near k = (0, 0.5, 0) to the zone-boundary point k = (1, 0, 0). The least direct gap lies at a point near k = (1, 0.22, 0). Here k is in the reciprocal axes of the conventional cell."]}, "run_times": {"relaxation_and_ground_state": ["The learned potential PET-MAD, first guess at the structure, which DFT may not use (70 atoms): 20 s on 4 vCPUs (Intel Xeon).", "r²SCAN+rVV10 single point, 2 runs (70 atoms, 16 k-points, spin-polarised): 11 s each on 16 vCPUs (AMD EPYC).", "r²SCAN+rVV10 relaxation, 5 runs (70 atoms): from 7 s (16 k-points, 2 steps) to 19 s (16 k-points, 13 steps) on 16 vCPUs (AMD EPYC), summing to 58 s.", "r²SCAN+rVV10 single point with band energies, 3 runs (70 atoms, 16 k-points): from 8 s (bands at 32 k-points) to 26 s (bands at 16 k-points) on 16 vCPUs, summing to 55 s.", "Together these used 37 vCPU-minutes."]}}